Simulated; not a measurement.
{"formula": "Sr3Ce2PuAs6", "space_group": "C2/m", "property": "magnetic ordering temperature, exchange couplings and magnons", "method": {"name": "r²SCAN+rVV10 fit to collinear orders' energies, with a classical Monte Carlo", "program": "The DFT code and UppASD 6.0.2", "known_error": "Our tests had too few crystals with such spins to give its error."}, "notes": ["These values belong to the calculated collinear order, which may well not be the real one, and another order would have others.", "The couplings are from the energies of collinear orders, with the relaxed crystal held. 10 runs were made, in cells of up to 24 atoms. The k-meshes have 30 to 32 points.", "The Curie–Weiss temperature is much rougher than an ordering temperature, and can have the wrong sign where couplings compete.", "With the same couplings, quantum spins S would have mean-field and Curie–Weiss temperatures (S + 1)/S times as large as these classical ones.", "The remaining notes are on the crystal's structure and ground state.", "r²SCAN leaves the 4f electron of trivalent Ce at the Fermi level, which can make an insulator a metal. A partly filled 4f shell has several states in r²SCAN, and a calculation can end in one that is up to 0.1 eV per atom above the lowest.", "A partly filled 5f shell has several states in r²SCAN, and a calculation can end in one that is up to 0.1 eV per atom above the lowest, with another gap and another ranking of the magnetic orders.", "r²SCAN+rVV10 can choose the wrong magnetic order, or give one to a crystal that really has none."], "caution": "Some of these results are doubtful; see the notes after them.", "structure": {"cell": {"a": 7.426, "b": 12.879, "c": 7.492, "beta": 109.34}, "sites": [["Sr", "2a", 0, 0, 0], ["Sr", "4g", 0, 0.3329, 0], ["Ce", "4h", 0, 0.1666, 0.5], ["Pu", "2d", 0, 0.5, 0.5], ["As", "4i", 0.2425, 0, 0.7198], ["As", "8j", 0.2386, 0.3343, 0.7198]], "relaxed_in": "r²SCAN+rVV10", "starting_structure": "a calculated one from the Alexandria database"}, "values": {"neel_temperature_K": null}, "ground_state": {"method": "r²SCAN+rVV10", "program": "dft", "energy_above_hull_meV_per_atom": 5, "magnetic_order": "antiferromagnetic"}, "notes_on_the_results": {"notes": ["Because of the f moments of Pu, none of the figures below is given as a value.", "They are fitted to E = −Σ J e·e over pairs of unit vectors, so a positive J favours parallel spins. There are 4 couplings, out to 8.6 Å, which take in those of longer bonds. The fit misses the energies by 0.07 meV per spin, where those energies span 5.8 meV per spin. So large a misfit could hide weak couplings that matter, so the results are rough. The spins are Pu 4.0 μB, by the orders' net moments. Spin–orbit coupling is left out, and the functional describes the f moments of Pu badly, so what follows may be far from the truth.", "The chief couplings in meV, each with the first atom's number of such neighbours and how their spins lie: Pu–Pu −1.58 (2 at 7.43 Å, opposed), −0.57 (4 at 7.43 Å, half opposed), +0.70 (2 at 7.49 Å, parallel), −0.74 (2 at 8.63 Å, opposed).", "All of one atom's couplings add up to: Pu +6.06 meV. In such a sum each counts as positive where it favours this order. In the model, parallel spins lie 5.8 meV per spin above this order, with the structure held.", "Cooled in UppASD, the model ends in a spiral or canted state, 0.08 meV per spin below this order. That gain is 2.4% of the cooled state's energy. In that state the Pu–Pu pairs at 7.43 Å that are opposed in this order have a mean cosine of −0.53, and the Pu–Pu pairs at 7.43 Å that are parallel in this order have a mean cosine of −0.14. The gain is under twice what the fit misses its own energies by, so it doesn't show which state is really lower.", "In a classical Monte Carlo (UppASD) the cooled state orders at 13 K, against 24 K in mean field. That state isn't the collinear order that was calculated. The Curie–Weiss temperature is −21 K for these classical spins.", "The remaining notes are on the crystal's structure and ground state.", "The ground state's moments on plutonium are the spins alone, without the orbital moments that spin–orbit coupling brings. The real moments on plutonium, and their order, may be quite different, or they may vanish.", "The ground state's band edges weren't searched for again with spin–orbit coupling, so its gap with that may be too wide.", "In r²SCAN+rVV10, a gap as narrow as this crystal's is often half the real one, or less.", "Its Ce comes out tetravalent, with no moment, which is doubtful in a compound without N, O, F or Cl: in our tests Ce was trivalent in all 30 such compounds that had a gap and a measured structure, though most of their formulas ask for that. So the real crystal, if it exists, may have moments on Ce, and then a narrower gap or none, whatever the method's usual error."]}, "run_times": {"this_property": ["r²SCAN+rVV10 single point, 10 runs (24 atoms, spin-polarised): from 54 s to 14 min (both of those: 32 k-points) on 16 vCPUs, summing to 39 min.", "UppASD, classical Heisenberg Monte Carlo temperature scan with the model's ground state (2 spins and 10 couplings per cell, supercells of some thousands of spins): 2.2 min on 16 vCPUs (AMD EPYC).", "Together these used 11 vCPU-hours."]}}